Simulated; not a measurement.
{"formula": "Sc2MgZr", "space_group": "R3m", "property": "optical response and colour of a metal", "method": {"name": "r²SCAN", "program": "dft", "known_error": "In our tests on 21 metals, its reflectance near 633 nm missed the measured one by 4 percentage points in the median, but by 19 to 28 in copper, TiN and AuAl₂, and in an earlier test by 38 in VN."}, "notes": ["The spectrum is that of independent particles, without local fields or spin–orbit coupling. The free electrons' damping isn't calculated, but taken as 0.1 eV. The transitions between bands are smeared by 0.1 eV, and their lifetimes, which would smooth peaks and dips, are left out.", "A reflectance is a flat surface's at normal incidence, and the colour is that of its mirror reflection in daylight. They and ε are means over polarisations. The film is free-standing and has that mean ε, and the sunlight is AM1.5G. The sphere is far smaller than the wavelength, and a value for a range is a mean over photon energy.", "These are the figures of the magnetic order that is given, and can change much with that order. The plasma energy and colour can be far off if the moments are false.", "The lowest plasmon is taken as the first energy at which ε₁ rises through zero with an ε₂ under 2, or under 5 if that zero is sharp. The strongest peak of energy loss can lie far higher. Over 8 eV ε₁ often grazes zero, so the plasmon can be many eV wide, and another zero could have counted. Its energy hasn't been tested against measurement."], "caution": "The crystal's structure or ground state is in some doubt; see the notes after the results.", "structure": {"cell": {"a": 3.241, "c": 31.798}, "sites": [["Sc", "3a", 0, 0, 0], ["Sc", "3a", 0, 0, 0.172], ["Mg", "3a", 0, 0, 0.4194], ["Zr", "3a", 0, 0, 0.5858]], "relaxed_in": "r²SCAN", "starting_structure": "a calculated one from the Alexandria database"}, "values": {"unscreened_plasma_energy_of_free_electrons_eV": 2.52, "least_unscreened_plasma_energy_over_polarisations_eV": 1.25, "polarisation_of_plasmon_and_onset": "across c", "lowest_plasmon_eV": 13.34, "interband_onset_eV": null, "reflectance_percent": {"450 nm": 49, "550 nm": 56, "633 nm": 66, "650 nm": 65}, "permittivity_at_633_nm": {"ε1": -9.7, "ε2": 15}, "interband_ε2": {"0.5 eV": 96, "0.75 eV": 56, "1 eV": 54, "1.25 eV": 37, "1.5 eV": 28, "2 eV": 14, "3 eV": 9.8, "5 eV": 5.2}, "plasmonic_quality_−ε1/ε2_at_633_nm": 0.65, "colour_CIELAB": {"L*": 80, "a*": 5, "b*": 8, "C*": 9}, "sunlight_absorbed_by_an_opaque_piece_percent": 36, "daylight_through_a_10_nm_film_percent": 34, "width_of_hyperbolic_range_eV": 0.0, "absorption_of_a_small_sphere_in_water_um2_per_um3": {"400 to 700 nm": 22, "700 to 1350 nm": 4.3}, "mean_interband_ε2_from_800_to_2500_nm": 50}, "ground_state": {"method": "r²SCAN", "program": "dft", "energy_above_hull_meV_per_atom": 68, "magnetic_order": "ferrimagnetic", "kind_of_order_is_decided_in_this_method": false}, "notes_on_the_results": {"notes": ["The free electrons' plasma energy is 2.52 eV (3.0 across c and 1.2 along c). The plasmon is given for light polarised across c, where the crystal conducts best. With the transitions between bands, the lowest plasmon lies at 13.34 eV, where that polarisation's ε₁ rises through zero and ε₂, with the free electrons' part, is 0.39.", "For light polarised across c, the ε₂ of the transitions between bands is already over 1 at 0.3 eV, the lowest energy that is looked at, so no onset is given. A clear window, in which it stays under 1 just above the plasmon, is looked for only where the plasmon lies under 5 eV.", "At 633 nm, depending on the polarisation, it reflects 63% across c and 71% along c, a contrast of 8 points.", "The absorption of a small sphere of it in water has no strong, clear peak between 0.5 and 5 eV, but rises to 105 μm² per μm³ by 5 eV. The sphere's plasmon needs ε₁ near −3.5 and a small ε₂.", "From 0.3 eV, the lowest energy that is looked at, to 0.94 eV, ε₁ is negative for one polarisation and positive for another, and that is the widest of several such stretches. But to count as hyperbolic it has to be larger in size than ε₂ in both, and no such range is 0.05 eV wide. Within that stretch it comes nearest at 0.64 eV, where ε is −28 + 63i across c and 25 + 55i along c.", "The remaining notes are on the crystal's structure and ground state.", "Another structure of this formula, one from OQMD in space group P4/mmm, lies 68 meV per atom below the crystal.", "DFT often gives a metal weak moments that the real one lacks, so this one's may not be real."]}, "run_times": {"this_property": ["r²SCAN single point with independent-particle optics (4 atoms, 2,646 k-points, 67 bands, k·p interpolation between the k-points, spin-polarised): 2.0 min on 16 vCPUs (Intel Xeon)."]}}